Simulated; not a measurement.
{"formula": "Sr7Nb6O21", "space_group": "R-3", "property": "core-level shift in X-ray photoemission", "of": {"line": "Nb 3d", "reference": "niobium, in space group 229"}, "method": {"name": "r²SCAN without spin–orbit coupling, with a core electron lifted to the Fermi level on one atom in a supercell of 136 atoms, and the valence electrons relaxed (ΔSCF). Our own script subtracts the reference crystal's result", "program": "VASP 6.6.1", "known_error": "In our tests on 43 lines of metals it missed the measured shifts by 0.3 eV on average, and Pd's and Pt's in intermetallics were about 0.6 too high."}, "notes": ["The sites of Nb are numbered as the structure lists them, and a value without a site is the mean over its atoms.", "A positive shift is a higher binding energy than the reference's. The initial-state part is from the level's depth in the ground state, and the screening part is positive where the hole is screened less well than in the reference. Satellites, vibrations and surfaces are left out.", "The level's depth is from the crystal's own cell, and the screening part from two runs of the supercell with the same settings, with the hole and without. There the hole's atom is a species of its own, and the others may have softer PAW files.", "The reference was calculated at its measured structure."], "structure": {"cell": {"a": 5.679, "c": 48.53}, "sites": [["Sr", "3a", 0, 0, 0], ["Sr", "6c", 0, 0, 0.1525], ["Sr", "6c", 0, 0, 0.2327], ["Sr", "6c", 0, 0, 0.3837], ["Nb", "6c", 0, 0, 0.0728], ["Nb", "6c", 0, 0, 0.3095], ["Nb", "6c", 0, 0, 0.457], ["O", "9e", 0.5, 0, 0], ["O", "18f", 0.0048, 0.4623, 0.2398], ["O", "18f", 0.001, 0.4388, 0.1404], ["O", "18f", 0.0054, 0.5243, 0.6196]], "relaxed_in": "r²SCAN", "starting_structure": "a measured one from the Crystallography Open Database"}, "values": {"binding_energy_from_the_fermi_level_eV": 205.69, "binding_energy_shift_eV": 3.39, "initial_state_part_eV": 3.21, "screening_part_eV": 0.18, "binding_energy_from_the_fermi_level_by_site_eV": {"Nb1": 205.73, "Nb2": 205.01, "Nb3": 206.33}, "binding_energy_shift_by_site_eV": {"Nb1": 3.43, "Nb2": 2.71, "Nb3": 4.03}, "initial_state_part_by_site_eV": {"Nb1": 3.49, "Nb2": 2.99, "Nb3": 3.14}, "screening_part_by_site_eV": {"Nb1": -0.06, "Nb2": -0.29, "Nb3": 0.89}, "counted_from": "the Fermi level", "reference_counted_from": "the Fermi level"}, "ground_state": {"method": "r²SCAN", "program": "our DFT code", "energy_above_hull_meV_per_atom": 0, "magnetic_order": "none"}, "notes_on_the_results": {"notes": ["The remaining notes are on the crystal's structure and ground state.", "The ground state's Fermi level lies about 0.4 eV above a gap of about 3.0 eV, with 2 electrons between them for every 34 atoms."]}, "run_times": {"this_property": ["VASP, r²SCAN ground state with its core levels, 2 runs: 19 s (1 atom, 23×23×23 k-mesh) and 7.6 min (34 atoms, 196 k-points) on 16 vCPUs.", "VASP, r²SCAN ΔSCF core-level binding energy from a ground state and a core-hole run, 4 runs: from 7.2 min (27 atoms, 4×4×4 k-mesh) to 58 min (136 atoms, 16 k-points) on 16 vCPUs, summing to 2.5 h.", "Together these used 42 vCPU-hours.", "Its runs, timed or not, include those on its reference."]}}